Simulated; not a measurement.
{"material": "amorphous Si₈₃Zn₁₇ oxide", "nominal_atomic_percent": {"O": 64.66, "Si": 29.33, "Zn": 6.01}, "how_its_cells_were_made": "The learned potential PET-MAD-S 1.6 cooled 6 melts of about 99 atoms (starting temperature 4100 to 4400 K) at 91 to 98 K/ps, with its pressure corrected to DFT's, to 45% of their starting temperature, and then to 300 K in a few ps. VASP, in r²SCAN+rVV10 without spin, then relaxed each glass's atoms and volume at 0 K. Springs kept the hot anions from pairing. So fast a quench leaves more disorder than a real glass has, and the composition may really crystallise or unmix.", "cell": "Number 2 of 6. One cell's values scatter about the glass's.", "atoms_in_the_cell": {"O": 64, "Si": 29, "Zn": 6}, "structure": {"method": "A learned potential's quench, last relaxed in r²SCAN+rVV10 by our DFT code.", "cubic_cell_side_angstrom": 11.618, "positions_angstrom": {"O": [[4.81, 7.38, 1.55], [0.68, 4.02, 11.3], [3.65, 9.01, 5.73], [9.66, 4.48, 11.56], [1.34, 3.02, 6.39], [1.69, 2.53, 8.98], [3.75, 11.04, 10.51], [9.9, 3.61, 4.51], [5.67, 1.16, 7.02], [0.51, 5.09, 4.59], [6.16, 1.68, 11.05], [3.37, 9.17, 8.5], [8.4, 1.62, 1.39], [2.76, 6.37, 3.63], [1.78, 0.05, 0.57], [8.94, 10.89, 2.35], [1.18, 7.35, 5.74], [7.32, 7.7, 2.15], [8.26, 2.66, 6.24], [4.41, 10.71, 3.71], [3.1, 4.37, 10.39], [9.67, 8.68, 3.45], [2.7, 8.71, 0.96], [2.53, 3.34, 3.89], [4.27, 2.73, 8.67], [4.72, 8.7, 10.71], [2.75, 5.14, 5.82], [9.75, 6.95, 1.48], [2.47, 5.41, 1.15], [0.38, 7.34, 2.93], [3.31, 1.95, 11.05], [8.62, 9.09, 0.4], [8.8, 1.94, 10.48], [6.49, 0.29, 2.62], [9.83, 6.23, 4.0], [1.33, 6.35, 10.51], [10.31, 5.42, 6.44], [7.89, 6.52, 11.42], [10.6, 8.62, 6.77], [5.17, 3.7, 2.22], [5.89, 5.84, 3.35], [6.05, 3.81, 7.0], [5.58, 8.38, 4.01], [10.82, 2.13, 0.51], [1.38, 9.7, 6.85], [8.47, 4.57, 8.06], [9.76, 11.4, 11.58], [10.9, 3.4, 8.04], [0.85, 7.63, 8.33], [3.91, 2.75, 6.01], [7.21, 4.06, 10.71], [5.17, 9.9, 1.34], [7.25, 3.64, 3.99], [8.53, 1.34, 3.99], [10.64, 5.84, 9.03], [4.23, 0.64, 1.38], [5.54, 10.54, 8.64], [1.32, 5.0, 8.21], [11.18, 4.23, 2.07], [3.6, 11.25, 7.0], [7.21, 2.36, 8.67], [5.84, 10.35, 5.93], [11.08, 9.53, 1.28], [7.6, 4.66, 1.62]], "Si": [[1.81, 6.13, 4.91], [9.66, 10.18, 1.04], [4.88, 9.6, 4.83], [6.53, 4.44, 2.79], [8.49, 2.81, 4.65], [10.5, 5.08, 4.87], [0.53, 8.31, 6.91], [7.54, 3.38, 7.49], [5.08, 11.18, 2.3], [3.08, 2.88, 9.74], [10.06, 4.81, 7.92], [9.47, 1.33, 0.17], [4.31, 8.68, 0.68], [3.2, 0.44, 0.04], [8.38, 7.59, 0.93], [4.38, 9.85, 9.6], [2.62, 3.55, 5.52], [5.24, 11.25, 7.18], [5.9, 7.37, 2.79], [4.96, 2.61, 7.21], [0.62, 6.22, 9.05], [2.96, 9.76, 7.03], [0.9, 3.45, 7.9], [8.09, 0.6, 2.61], [10.41, 7.34, 2.91], [10.97, 3.75, 0.57], [8.12, 4.94, 0.09], [1.93, 5.05, 11.29], [7.29, 2.48, 10.27]], "Zn": [[5.28, 2.39, 0.86], [1.96, 7.18, 1.97], [0.93, 3.73, 3.07], [9.93, 8.79, 5.16], [3.6, 4.81, 2.72], [1.17, 9.97, 0.88]]}}, "density": {"method": "The volume that VASP's r²SCAN+rVV10 gave after the learned potential's quench.", "known_error": "It was 4% from the measured density (root mean square) in 45 oxide glasses and dense films.", "caution": "Some of these results are doubtful; see the notes after them.", "g_per_cm3": 2.36, "notes_on_the_results": {"caution": ["In this cell, 11% of the volume lies over 2.2 Å from any atom, where another cell of this glass has 3%. Such holes can put the density, the conductivity and the dielectric constants far under a dense film's."]}}, "thermal_conductivity": {"method": "Calculated by the harmonic theory of Allen and Feldman, in r²SCAN+rVV10 without spin, by our plane-wave PAW DFT code. That relaxed the cell's atoms again at its volume, to 0.003 eV/Å, and found its force constants by perturbation theory, at 500 eV and Γ. They were interpolated to 4×4×4 wavevectors, with the long-ranged forces of the Born charges. A mode's diffusivity sums its couplings to the others by the heat flux, and we gave that sum's delta function a Gaussian's standard deviation of 1.5 meV, which is four spacings of the lower half of the modes. The modes have Bose–Einstein statistics, and the structure is frozen at every temperature. Anharmonicity, the long free paths of sound waves, any electrons' heat and a film's interfaces are left out.", "known_error": "It usually reads low, and it failed its check on films. For about 55 bulk oxide glasses at room temperature, it gave a median 0.8 of the measured value, and 0.65 to 1.1 for eight in ten. About a quarter of those were measured as diffusivities, which we multiplied by our own heat capacities. For 19 oxide and nitride films the median was 0.8 too, but that range was 0.5 to 1.6, and it predicted the changes between one laboratory's films no better than assuming none. In–Zn and In–Ga–Zn oxides read 0.45 to 0.75, and no oxide of Hf or Zr could be checked. Other temperatures are nearly unchecked, and the cold values can be much lower still, as Si₃N₄'s was at 100 K.", "at_300_k_w_per_m_k": 0.676, "along_x_y_and_z_at_300_k_w_per_m_k": [0.601, 0.631, 0.796], "by_temperature_w_per_m_k": {"100 K": 0.347, "150 K": 0.473, "200 K": 0.561, "250 K": 0.626, "300 K": 0.676, "400 K": 0.747, "500 K": 0.793, "600 K": 0.824}}, "dielectric_response": {"method": "Perturbation theory in r²SCAN+rVV10 by our DFT code, on a shifted 2×2×2 mesh, with the ions' part from the harmonic modes at Γ. One soft mode can dominate that part in a cell.", "known_error": "These weren't themselves checked against measurements. In 356 oxide cells both constants were a median 2% above those of a method in VASP, whose static constant erred by about 25% against measured oxides. That one was 1.6 to 1.8 times too high for five of nine films with much La or Zr, and only 0.4 to 0.6 of the four highest measured constants, those of Nb₂O₅, SrTa₂O₆, LaLuO₃ and a bismuth borate.", "electronic_dielectric_constant": 2.16, "static_dielectric_constant": 4.29, "mean_born_charges_e": {"O": -1.58, "Si": 3.13, "Zn": 1.79}}, "run_times": ["r²SCAN+rVV10 relaxation, perturbation theory with a field and Allen–Feldman sums in our DFT code (99 atoms): 800 s on 16 vCPUs (AMD EPYC)."]}